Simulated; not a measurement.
{"formula": "RuB", "space_group": "Immm", "property": "shifts of the vibrations at Γ with pressure", "method": {"name": "harmonic modes at Γ, from force constants by perturbation theory in r²SCAN, in cells with 2% less and more volume, with the shape and atoms relaxed", "program": "The DFT code, with our own scripts for the modes and their slopes", "known_error": "In our only test on a metal, Sb, the slope was nearly twice the measured one, while in 14 insulators without moments, half of 62 measured slopes, all under 10 cm⁻¹ per GPa, were met within 0.4."}, "notes": ["A Grüneisen parameter is −d ln ν/d ln V, and a slope is that times the frequency over the bulk modulus, both at zero pressure and 0 K.", "In our tests on 20 non-magnetic metals in r²SCAN, 1.5 times the k-points along each axis changed the highest line's Grüneisen parameter by 3% or less in 18, and by 10 and 14% in the other two.", "In our tests, two codes' Grüneisen parameters differed by up to 0.15 for lines above 170 cm⁻¹, and mostly by up to 0.4 for those from 90 to 150, and none under 90 was compared.", "The k-points can move a metal's low modes far: in our tests a denser mesh raised one by half in one metal, and made a large imaginary one real in another."], "caution": "Some of these results are doubtful; see the notes after them.", "structure": {"cell": {"a": 2.915, "b": 4.934, "c": 5.702}, "sites": [["Ru", "4i", 0, 0, 0.2527], ["B", "4g", 0, 0.3168, 0]], "relaxed_in": "r²SCAN", "starting_structure": "a calculated one from the Alexandria database"}, "values": {"highest_mode_slope_cm-1_per_GPa": 3.3, "highest_mode_gruneisen_parameter": 1.23, "least_gruneisen_parameter_of_modes_from_50_cm-1": 1.22, "modes": [{"frequency_cm-1": 206, "symmetry": "B2g", "allowed_in": "Raman", "gruneisen_parameter": 1.8, "slope_cm-1_per_GPa": 1.2, "kinetic_energy_and_motion": "Ru 100%"}, {"frequency_cm-1": 262, "symmetry": "B3g", "allowed_in": "Raman", "gruneisen_parameter": 1.34, "slope_cm-1_per_GPa": 1.2, "kinetic_energy_and_motion": "Ru 97%"}, {"frequency_cm-1": 292, "symmetry": "Ag", "allowed_in": "Raman", "gruneisen_parameter": 1.22, "slope_cm-1_per_GPa": 1.2, "kinetic_energy_and_motion": "Ru 99%"}, {"frequency_cm-1": 484, "symmetry": "B1g", "allowed_in": "Raman", "gruneisen_parameter": 1.54, "slope_cm-1_per_GPa": 2.5, "kinetic_energy_and_motion": "B 100%; turns B₂ groups"}, {"frequency_cm-1": 486, "symmetry": "B2u", "allowed_in": "infrared", "gruneisen_parameter": 1.83, "slope_cm-1_per_GPa": 3.0, "kinetic_energy_and_motion": "B 90%; shifts B₂ groups"}, {"frequency_cm-1": 508, "symmetry": "B1u", "allowed_in": "infrared", "gruneisen_parameter": 2.38, "slope_cm-1_per_GPa": 4.0, "kinetic_energy_and_motion": "B 90%; shifts B₂ groups"}, {"frequency_cm-1": 521, "symmetry": "B3u", "allowed_in": "infrared", "gruneisen_parameter": 1.41, "slope_cm-1_per_GPa": 2.5, "kinetic_energy_and_motion": "B 90%; shifts B₂ groups"}, {"frequency_cm-1": 556, "symmetry": "B3g", "allowed_in": "Raman", "gruneisen_parameter": 1.99, "slope_cm-1_per_GPa": 3.7, "kinetic_energy_and_motion": "B 97%; turns B₂ groups"}, {"frequency_cm-1": 797, "symmetry": "Ag", "allowed_in": "Raman", "gruneisen_parameter": 1.23, "slope_cm-1_per_GPa": 3.3, "kinetic_energy_and_motion": "B 99%; stretches B–B"}], "bulk_modulus_GPa": 299, "percent_change_of_axes_for_1_percent_of_volume": {"a": 0.48, "b": 0.25, "c": 0.26}}, "measured": ["Measured on RuB (P-6m2): bulk modulus 261 GPa (powder)."], "ground_state": {"method": "r²SCAN", "program": "dft", "energy_above_hull_meV_per_atom": 0, "magnetic_order": "none"}, "notes_on_the_results": {"notes": ["If it's really a metal, free electrons largely hide the infrared lines.", "A separate calculation of its harmonic spectrum, by frozen waves, found no imaginary mode at its own wavevectors."]}, "run_times": {"this_property": ["r²SCAN relaxation in a fixed cell, 6 runs (4 atoms, 5,625 k-points): from 6 s (3 steps) to 21 s (2 steps) on 16 vCPUs, summing to 81 s.", "r²SCAN DFPT Γ-point phonons with their ground state, 3 runs (4 atoms, 5,625 k-points): 2.3 to 7.8 min each on 16 vCPUs, summing to 15 min.", "Together these used 4.3 vCPU-hours."]}}